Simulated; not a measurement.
{"series": "Ag on Sn's site in different crystals", "what_changes": "the host, in order of its band gap", "about": "These values are gathered from the members' own records, and the series may have further members that aren't given here. A pair of members is compared in the methods that have both. The methods disagree on it if two put it in opposite orders, each by more than any stated margin, and it's otherwise too close to tell if one is within that margin. Signs are counted likewise. A percentage is null where the mean size is within the margin. Agreement between methods doesn't show that they're right.", "quantities": [{"quantity": "the donor level, at which it stops being positive, in eV below the conduction-band bottom", "methods_and_checks": ["Each member is one guest atom in a supercell at one k-point, corrected for the cell's size, and usually by a larger cell in r²SCAN, which in narrow gaps has four. With VASP its structures were searched for in PBEsol and relaxed in r²SCAN, with rVV10 where that is named. The hybrids HSE06 and DD-RSH-CAM, in our DFT code, start mainly from those and from each other's, and r²SCAN's levels are set against HSE06's band edges, so the three aren't independent. Spin–orbit coupling is left out. Where an element has several sites, members may be on different ones. A value that isn't settled is left out, and the members' own records have further doubts. On 104 measured levels r²SCAN was 14% of the gap off on average, which passed our mark. It missed on 3d metals on a site and in Ge. On 105 measured levels HSE06 was 13% of the gap off on average, which passed our mark. It missed on 3d metals on a site, on interstitials and in Ge. On 98 measured levels DD-RSH-CAM was 16% of the gap off on average, which passed our mark. It missed on 3d metals on a site, on interstitials, in Ge, on single acceptors, on interstitial hydrogen and on 3d metals. The tests of the method as it's run here weren't blind: the calculation, and our rules for which values count, were refined after results on those cases had been seen, though nothing was fitted to them. In earlier blind tests against measurement, all three passed our mark on hydrogen and missed it on single donors, and r²SCAN passed it on 3d metals and missed it on single acceptors. A level in the gap is never negative, so the tally of signs says nothing here."], "members": [{"member": "SnO (P4/nmm)", "note": "None was found in each method."}, {"member": "SnO2 (P4_2/mnm)", "r²SCAN": 1.65, "HSE06": 1.98, "DD-RSH-CAM": 2.68}, {"member": "Zn2SnO4 (P4_122)", "r²SCAN": 2.0, "HSE06": 2.33, "DD-RSH-CAM": 3.05}], "agreement": {"margin": 0.05, "all methods": {"on_each_member's_sign": {"agree": 2, "disagree": 0}, "on_each_pair's_order": {"agree": 1, "disagree": 0}}, "HSE06 against r²SCAN": {"on_each_member's_sign": {"agree": 2, "disagree": 0}, "on_each_pair's_order": {"agree": 1, "disagree": 0}, "mean_difference": 0.33, "mean_absolute_difference_as_percent_of_the_mean_size": 18.1, "mean_absolute_difference_in_changes_between_members_as_percent_of_their_mean_size": 0.0}, "DD-RSH-CAM against r²SCAN": {"on_each_member's_sign": {"agree": 2, "disagree": 0}, "on_each_pair's_order": {"agree": 1, "disagree": 0}, "mean_difference": 1.04, "mean_absolute_difference_as_percent_of_the_mean_size": 57.0, "mean_absolute_difference_in_changes_between_members_as_percent_of_their_mean_size": 5.7}}}, {"quantity": "the acceptor level, at which it turns negative, in eV above the valence-band top", "methods_and_checks": ["Each member is one guest atom in a supercell at one k-point, corrected for the cell's size, and usually by a larger cell in r²SCAN, which in narrow gaps has four. With VASP its structures were searched for in PBEsol and relaxed in r²SCAN, with rVV10 where that is named. The hybrids HSE06 and DD-RSH-CAM, in our DFT code, start mainly from those and from each other's, and r²SCAN's levels are set against HSE06's band edges, so the three aren't independent. Spin–orbit coupling is left out. Where an element has several sites, members may be on different ones. A value that isn't settled is left out, and the members' own records have further doubts. On 104 measured levels r²SCAN was 14% of the gap off on average, which passed our mark. It missed on 3d metals on a site and in Ge. On 105 measured levels HSE06 was 13% of the gap off on average, which passed our mark. It missed on 3d metals on a site, on interstitials and in Ge. On 98 measured levels DD-RSH-CAM was 16% of the gap off on average, which passed our mark. It missed on 3d metals on a site, on interstitials, in Ge, on single acceptors, on interstitial hydrogen and on 3d metals. The tests of the method as it's run here weren't blind: the calculation, and our rules for which values count, were refined after results on those cases had been seen, though nothing was fitted to them. In earlier blind tests against measurement, all three passed our mark on hydrogen and missed it on single donors, and r²SCAN passed it on 3d metals and missed it on single acceptors. A level in the gap is never negative, so the tally of signs says nothing here."], "members": [{"member": "SnO (P4/nmm)", "note": "A hydrogen-like model gives it in each method.", "r²SCAN+rVV10": 0.11, "HSE06": 0.11, "DD-RSH-CAM": 0.11}, {"member": "SnO2 (P4_2/mnm)", "r²SCAN": 1.82, "HSE06": 1.41, "DD-RSH-CAM": 1.85}, {"member": "Zn2SnO4 (P4_122)", "r²SCAN": 1.9, "HSE06": 1.61, "DD-RSH-CAM": 2.25}], "agreement": {"margin": 0.05, "all methods": {"on_each_member's_sign": {"agree": 3, "disagree": 0}, "on_each_pair's_order": {"agree": 3, "disagree": 0}}, "DD-RSH-CAM against HSE06": {"on_each_member's_sign": {"agree": 3, "disagree": 0}, "on_each_pair's_order": {"agree": 3, "disagree": 0}, "mean_difference": 0.36, "mean_absolute_difference_as_percent_of_the_mean_size": 34.5, "mean_absolute_difference_in_changes_between_members_as_percent_of_their_mean_size": 42.7}, "r²SCAN against HSE06": {"on_each_member's_sign": {"agree": 2, "disagree": 0}, "on_each_pair's_order": {"agree": 1, "disagree": 0}, "mean_difference": 0.35, "mean_absolute_difference_as_percent_of_the_mean_size": 23.2, "mean_absolute_difference_in_changes_between_members_as_percent_of_their_mean_size": 60.0}}}, {"quantity": "formation energy from the elements at 0 K, with the Fermi level in mid-gap, in eV", "methods_and_checks": ["The guest comes from its element at 0 K, and any atom that it replaces returns to its own, so no compound limits their chemical potentials. The Fermi level is in the middle of HSE06's gap, and each method has its own lowest charge there. The elements have r²SCAN's structures and magnetic orders in each method, but for weak moments and moves worth under 0.05 eV, and any change that r²SCAN found in a larger supercell is added in each. Unless it's noted otherwise, the r²SCAN and rev-vdW-DF2 values are VASP's, shifted by our DFT code's difference from it on single points in r²SCAN. The HSE06 value comes from the same code and supercells as its levels, with no dispersion forces. The rev-vdW-DF2 value comes from single points in VASP on r²SCAN's structures and spins, at each charge within 0.5 eV of the lowest in r²SCAN. HSE06's and rev-vdW-DF2's formation energies haven't been checked against measurements."], "members": [{"member": "SnO (P4/nmm)", "r²SCAN+rVV10": 1.55, "HSE06": 1.29, "rev-vdW-DF2": 1.7}, {"member": "SnO2 (P4_2/mnm)", "note": "The charge in mid-gap is 0 in r²SCAN, −1 in HSE06, 0 in rev-vdW-DF2.", "r²SCAN": 7.17, "HSE06": 7.83, "rev-vdW-DF2": 6.68}, {"member": "Zn2SnO4 (P4_122)", "note": "The charge in mid-gap is 0 in r²SCAN, −1 in HSE06, 0 in rev-vdW-DF2.", "r²SCAN": 6.38, "HSE06": 7.12, "rev-vdW-DF2": 5.93}], "agreement": {"margin": 0.1, "all methods": {"on_each_member's_sign": {"agree": 3, "disagree": 0}, "on_each_pair's_order": {"agree": 3, "disagree": 0}}, "rev-vdW-DF2 against HSE06": {"on_each_member's_sign": {"agree": 3, "disagree": 0}, "on_each_pair's_order": {"agree": 3, "disagree": 0}, "mean_difference": -0.643, "mean_absolute_difference_as_percent_of_the_mean_size": 16.9, "mean_absolute_difference_in_changes_between_members_as_percent_of_their_mean_size": 24.5}, "r²SCAN against HSE06": {"on_each_member's_sign": {"agree": 2, "disagree": 0}, "on_each_pair's_order": {"agree": 1, "disagree": 0}, "mean_difference": -0.7, "mean_absolute_difference_as_percent_of_the_mean_size": 9.4, "mean_absolute_difference_in_changes_between_members_as_percent_of_their_mean_size": 11.3}}}]}